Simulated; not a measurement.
{"formula": "C6H20FeN14O8", "space_group": "P-1", "property": "band gap and magnetic moments under pressure", "method": {"name": "r²SCAN+rVV10, from cells of slightly less and more volume with the shape and atoms relaxed, at 0 K", "program": "dft", "known_error": "In our tests of r²SCAN on nine mostly stiff crystals without moments, the gap's dE/d ln V was on average 1.0 eV from the measured one and its dE/dP 7 meV per GPa, though a soft crystal's error per GPa can be many times that, and those tests say nothing of a magnet's slopes."}, "notes": ["Its molecules, chains or layers are only weakly bound to one another, so the modulus, and any slope per GPa, is rough.", "The remaining notes are on the crystal's structure and ground state.", "Without a U, the gap in r²SCAN+rVV10 of a compound with moments on an open d shell can be several times too narrow.", "r²SCAN+rVV10 can choose the wrong magnetic order, or give one to a crystal that really has none."], "caution": "Some of these results are doubtful; see the notes after them.", "structure": {"cell": {"a": 6.359, "b": 7.405, "c": 10.585, "alpha": 104.14, "beta": 94.81, "gamma": 110.7}, "sites": [["Fe", "1a", 0, 0, 0], ["C", "2i", 0.1253, 0.2874, 0.2896], ["C", "2i", 0.2288, 0.5885, 0.2662], ["C", "2i", 0.27, 0.5668, 0.4966], ["O", "2i", 0.1944, 0.0877, 0.6359], ["O", "2i", 0.2113, 0.1761, 0.899], ["O", "2i", 0.2699, 0.9471, 0.094], ["O", "2i", 0.3643, 0.6394, 0.9662], ["N", "2i", 0.0971, 0.2695, 0.1626], ["N", "2i", 0.1625, 0.4599, 0.1477], ["N", "2i", 0.2087, 0.4872, 0.3593], ["N", "2i", 0.2524, 0.4505, 0.5763], ["N", "2i", 0.3301, 0.5831, 0.6974], ["N", "2i", 0.354, 0.7628, 0.5611], ["N", "2i", 0.3899, 0.7669, 0.6888], ["H", "2i", 0.086, 0.1661, 0.3346], ["H", "2i", 0.2129, 0.1434, 0.8032], ["H", "2i", 0.2087, 0.1969, 0.5964], ["H", "2i", 0.2648, 0.0028, 0.5869], ["H", "2i", 0.2635, 0.5355, 1.0006], ["H", "2i", 0.2902, 0.7506, 0.2894], ["H", "2i", 0.3108, 0.839, 0.0411], ["H", "2i", 0.3382, 0.5889, 0.869], ["H", "2i", 0.3713, 0.2496, 0.9476], ["H", "2i", 0.4025, 0.0426, 0.1622]], "relaxed_in": "r²SCAN+rVV10", "starting_structure": "a measured one from the Crystallography Open Database"}, "values": {"gap_slope_with_pressure_meV_per_GPa": -6.3, "gap_slope_with_log_volume_eV": 0.11, "least_direct_gap_slope_with_log_volume_eV": 0.01, "log_moment_slope_with_log_volume": -0.07, "hydrostatic_bulk_modulus_GPa": 18.1}, "ground_state": {"method": "r²SCAN+rVV10", "program": "dft", "energy_above_hull_meV_per_atom": 207, "band_gap_eV": 1.25, "magnetic_order": "ferromagnetic", "kind_of_order_is_decided_in_this_method": false}, "notes_on_the_results": {"notes": ["With 2% less and more volume (steps of 0.02 in ln V), and the shape and atoms relaxed, in the same magnetic order, the pressure changes by +0.38 and −0.34 GPa, which is a bulk modulus of 18.1 GPa. Each 1% of volume changes a by 0.63%, b by 0.35% and c by 0.13%, and the angles too.", "The r²SCAN+rVV10 gap changes by −3 meV when squeezed and by +2 meV when stretched, so dE/d ln V is 0.11 eV and dE/dP is −6.3 meV per GPa.", "The least direct gap changes by 0 meV when squeezed and by 0 meV when stretched, so its dE/d ln V is 0.01 eV and its dE/dP is −0.4 meV per GPa.", "The integral of the spin density's size, which is 0.09 μB per atom, changes by +0.14% when squeezed and by −0.15% when stretched, so d ln m/d ln V is −0.07. The net moment doesn't change.", "A slope of under 1 eV in the volume is within the method's error, so even its sign is unsure.", "The remaining notes are on the crystal's structure and ground state.", "Its volume ends 6% smaller than in the measured structure from which it began. The calculation leaves out thermal and zero-point expansion.", "The magnetic order is undecided, since the lowest states are too close to rank with confidence."]}, "run_times": {"this_property": ["r²SCAN+rVV10 relaxation in a fixed cell, 9 runs (49 atoms, 100 k-points, spin-polarised): from 38 s (1 step) to 3.9 min (8 steps) on 16 vCPUs, summing to 18 min.", "r²SCAN+rVV10 single point with band energies, 3 runs (49 atoms, 100 k-points, spin-polarised): from 27 s (bands at 30 k-points) to 33 s (bands at 31 k-points) on 16 vCPUs (AMD EPYC), summing to 89 s.", "Together these used 5.2 vCPU-hours."]}}